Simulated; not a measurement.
{"formula": "EuSe2", "space_group": "I4/mcm", "property": "the band gap in LAK, TASK, mTASK or HLE17, semilocal stand-ins for a hybrid", "method": {"name": "a meta-GGA made for gaps, starting from the crystal as relaxed in r²SCAN+rVV10", "program": "VASP 6.6.1", "settings": {"functional": "mTASK"}, "run_in": "mTASK", "in_general": "Each meta-GGA is self-consistent on the ground state's structure and magnetic order, without spin–orbit coupling. Against measured gaps, our mean signed errors for s–p semiconductors and for insulators over 4.5 eV were: TASK +0.1 and −0.5 eV, mTASK +0.4 and +0.5, LAK −0.2 and −2.4, HLE17 −0.3 and −1.7, and r²SCAN −0.6 and −2.5. All were low for oxides with empty d shells, and TASK averaged −0.7 in oxides and fluorides. VASP gives the levels, and our own scripts find the band edges. Any check in GPAW calls Libxc through a wrapper of our own for LAK and HLE17, and makes some of its PAW files afresh.", "caveats": ["In an insulator, potentials of this kind put the f levels of Eu too near the Fermi level. So a real gap that involves them usually comes out too small, and is often missing where the shell holds electrons.", "The ground state's runs didn't search the filling of the open d or f shell, so a state of lower energy, perhaps with a gap, may have been missed."]}, "notes": ["In an insulator, potentials of this kind put the f levels of Eu too near the Fermi level. So a real gap that involves them usually comes out too small, and is often missing where the shell holds electrons."], "values": {"band_gap_in_mTASK_in_eV": 0, "excess_of_the_least_direct_gap_over_the_band_gap_in_mTASK_in_eV": null}, "structure": {"cell": {"a": 6.342, "c": 7.621}, "sites": [["Eu", "4a", 0, 0, 0.25], ["Se", "8h", 0.1367, 0.6367, 0]], "relaxed_in": "r²SCAN+rVV10", "starting_structure": "a calculated one from the Alexandria database"}, "notes_on_the_results": {"notes": ["Band gap in mTASK, by VASP, on the structure and in the magnetic order that r²SCAN+rVV10 gave: none, as the valence and conduction bands overlap, by at least 0.14 eV. It is a half-metal, with a gap of 1.56 eV in the minority spin. It keeps the ground state's symmetry and order of moments, so a gapped state with the orbitals or the charges ordered otherwise would be missed.", "Band gap in r²SCAN+rVV10 itself, by our DFT code in the ground state: none, as the valence and conduction bands overlap, by at least 0.27 eV.", "Moments within atomic spheres in mTASK: Eu 6.84 μB (r²SCAN+rVV10 has 6.79)."]}, "run_times": {"this_calculation": ["VASP, mTASK ground state and band-edge search, including its r²SCAN start (6 atoms, 144 k-points, spin-polarised): 29 min on 16 vCPUs (AMD EPYC)."]}}